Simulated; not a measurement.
{"formula": "Tl2ReCl6", "space_group": "Fm-3m", "property": "magnetocrystalline anisotropy and orbital moments", "method": {"name": "r²SCAN with spin–orbit coupling, in the projected form, by second variation", "program": "dft", "known_error": "On insulators with first-row d³ or high-spin d⁵ ions in our tests, it missed the measured anisotropy by up to 0.35 meV per magnetic atom. On eight of those in the DFT code, second variation missed by up to 0.13 meV, which was half of that crystal's measured value, and gave the wrong sign for one with a tiny anisotropy. r²SCAN has no unique form for spins that can tilt. On 60 random magnets with small cells, in the DFT code but with older PAW data and coarser k-meshes, the spin–orbit part in its multicollinear form, which we trust less, differed from the projected form's by a median of 21%, and had the other sign for 6. In the projected form, second variation came within 10% of self-consistent runs for 56 of the 58 of those that had both."}, "notes": ["With so heavy an element, second variation can be a third off a self-consistent result.", "With 4d and 5d ions we have set three insulators against measurements, whose sizes are uncertain by a factor of two or three. For SrRu₂O₆ and NaOsO₃ r²SCAN gave the measured easy axis, but a smaller size, by up to about five times, or fifteen with canting left out. For (NH₄)₂ReF₆, with rubidium standing in for its ammonium, it gave about twice the size that a powder's susceptibility suggests, and the other sign.", "The anisotropy is for 0 K, and includes the dipolar energy. We haven't tested the orbital moments against measurements.", "The remaining notes are on the crystal's structure and ground state.", "Without a U, the gap in r²SCAN+rVV10 of a compound with moments on an open d shell can be several times too narrow.", "The magnetic orders were compared without spin–orbit coupling, which is strong on Re, and can change which is lowest.", "r²SCAN+rVV10 can choose the wrong magnetic order, or give one to a crystal that really has none."], "caution": "The crystal's structure or ground state is in some doubt; see the notes after the results.", "values": {"anisotropy_constant_MJ_per_m3": 0.17, "anisotropy_energy_meV_per_magnetic_atom": 0.25, "easy_axis": "c", "direction_is_clear_of_the_known_error": false, "orbital_moments_μB": {"spins along c": {"Re": -0.107, "Cl": 0.009}, "spins along [110]": {"Re": -0.109, "Cl": 0.009}}}, "structure": {"cell": {"a": 9.74}, "sites": [["Tl", "8c", 0.25, 0.25, 0.25], ["Re", "4a", 0, 0, 0], ["Cl", "24e", 0.2419, 0, 0]], "relaxed_in": "r²SCAN+rVV10", "starting_structure": "a calculated one, made by putting other elements into a structure from the Materials Project or the Crystallography Open Database and relaxing it with the learned potential PET-OMat"}, "ground_state": {"method": "r²SCAN+rVV10", "program": "dft", "energy_above_hull_meV_per_atom": 0, "magnetic_order": "antiferromagnetic"}, "notes_on_the_results": {"notes": ["In the calculated order, spins are opposed in 2/3 of the Re–Re pairs at 6.89 Å and in none at 9.74 Å. The real crystal's pattern can be another.", "Spin–orbit coupling is added to the collinear state by second variation. In r²SCAN the spin moments within atomic spheres are Re ±1.79, Cl ±0.05 μB. Without spin–orbit coupling, and on a rough k-mesh, the gap is about 1.6 eV.", "The easy axis comes out as c. Spins at right angles to it, along [110], cost 0.250 meV per magnetic atom more, so K = 0.174 MJ/m³. Within the plane, [110] is easier than a by 0.043 meV per magnetic atom. In our tests on insulators semilocal functionals have missed by as much as this K, so which direction is easiest is in some doubt. The order has less symmetry than the crystal, and this is for the domain whose spins are reversed by the shortest step along [011] and kept by that along [110].", "In meV per magnetic atom, the energy along [110] less that along c is made of +0.257 from spin–orbit coupling in second variation and −0.006 from the dipolar fields between the atoms (without a sample's shape). Half the change in each element's spin–orbit energy is Tl +0.010, Re +0.188, Cl −0.003. That splits what two elements cause together equally between them, and would add up to the first part if second order were exact.", "Orbital moments are means over a site's atoms, projected on orthogonalised (Löwdin) atomic orbitals, in second variation, and positive where parallel to the atom's spin.", "The dipolar part is summed over the spin density of the run without spin–orbit coupling. It leaves out each atom's field on itself, taking an atom to be all the points that lie nearest to it.", "In its projected form, r²SCAN sees the spin density only along the direction that is being tested, so a tilt of the spins away from that direction has no exchange field.", "The finest k-mesh has 256 points, with a smearing of 0.05 eV. The directions are compared by their free energies at that smearing. The PAW data and the cutoff, of 462 eV, are the defaults of the DFT code.", "The remaining notes are on the crystal's structure and ground state.", "In its magnetic order, a distortion strains the crystal by up to 0.2%, which is averaged out in the structure that is given."]}, "run_times": {"this_property": ["r²SCAN single point (18 atoms, 32 k-points, spin-polarised): 56 s on 4 vCPUs (Intel Xeon).", "NumPy and SciPy, dipolar sum over the spin density: 21 s on 4 vCPUs (Intel Xeon).", "r²SCAN single point with force-theorem magnetic anisotropy, continued from the converged state, 2 runs (18 atoms, 32 k-points, spin-polarised): 77 s and 3.3 min (256-point k-mesh for the non-self-consistent bands) on 4 vCPUs (Intel Xeon).", "Together these used 24 vCPU-minutes."]}}